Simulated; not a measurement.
{"formula": "Yb2Ni12P7", "space_group": "P-6", "property": "the elastic constants, and the bulk, shear and Young's moduli, in a hybrid", "method": {"name": "small strains in a hybrid, starting from the crystal as relaxed in PBE0", "program": "dft", "run_in": "PBE0", "as_run": ["The DFT code strained the relaxed crystal in PBE0. Its stresses are corrected for a coarse k-mesh by runs of r²SCAN. r²SCAN has next to no gap there, so a second coarse mesh checks that correction. With unscreened exchange a metal's shear constants may be further off."], "in_general": "The crystal is strained slightly along each independent direction, in the hybrid that relaxed it and its own magnetic order. Each cell's atoms are relaxed on a coarse k-mesh, and r²SCAN's change of stress on a fine one corrects for that, except in a magnetic or correlated insulator, or where a strain nearly closes r²SCAN's gap. The moduli are Hill's means at 0 K. The DFT code relaxes the crystal and each strained cell's atoms, and gives the stresses. Our own scripts combine them and fit the constants."}, "caution": "Some of these results are doubtful; see the notes after them.", "structure": {"cell": {"a": 8.99, "c": 3.614}, "sites": [["Yb", "1a", 0, 0, 0], ["Yb", "1d", "1/3", "2/3", 0.5], ["Ni", "3j", 0.0982, 0.3923, 0], ["Ni", "3j", 0.3941, 0.2123, 0], ["Ni", "3k", 0.0474, 0.7635, 0.5], ["Ni", "3k", 0.5463, 0.1184, 0.5], ["P", "1e", "2/3", "1/3", 0], ["P", "3j", 0.0745, 0.6291, 0], ["P", "3k", 0.2625, 0.0384, 0.5]], "relaxed_in": "PBE0", "starting_structure": "a calculated one from the Materials Project"}, "values": {"bulk_modulus_in_GPa": 177, "shear_modulus_in_GPa": 54, "Young's_modulus_in_GPa": 147}, "notes_on_the_results": {"notes": ["The DFT code strained the relaxed crystal in PBE0. Its stresses are corrected for a coarse k-mesh by runs of r²SCAN. r²SCAN has next to no gap there, so a second coarse mesh checks that correction. With unscreened exchange a metal's shear constants may be further off.", "Elastic constants in GPa (atoms relaxed under strains of about 2%, x along a and y in the plane of a and b): C₁₁ = 273, C₁₂ = 138, C₁₃ = 136, C₃₃ = 230, C₄₄ = 43.2.", "A polycrystal, by Hill's mean: bulk modulus 177 GPa, shear modulus 54.0 GPa, Young's modulus 147 GPa, Poisson's ratio 0.36.", "A strain moves atoms by up to 0.14 Å, so a constant may depend on the strain's size.", "With 54 k-points on the coarse mesh in place of 20, the bulk and shear moduli are 176 and 60.5 GPa, and single strains' stiffnesses move by up to 20%.", "Held at PBE0's lattice and not its own, and with its atoms relaxed, r²SCAN gives a bulk modulus of 181 GPa and a shear modulus of 70.0 GPa."], "on_the_method": {"caveats": ["With 54 k-points on the coarse mesh in place of 20, the bulk and shear moduli are 176 and 60.5 GPa, and single strains' stiffnesses move by up to 20%."]}}, "run_times": {"this_calculation": ["r²SCAN relaxation in a fixed cell for the elastic constants, 5 runs (21 atoms, 735 k-points): from 9.8 min to 30 min (both of those: 6 steps) on 16 vCPUs, summing to 93 min.", "r²SCAN relaxation in a fixed cell for the elastic constants, with its SCF unconverged (21 atoms, 735 k-points): 2.5 min on 16 vCPUs (AMD EPYC).", "PBE0 relaxation in a fixed cell for the elastic constants, 4 runs (21 atoms, 20 k-points): from 5.0 min (7 steps) to 53 min (15 steps) on 16 vCPUs, summing to 84 min.", "r²SCAN single point for the elastic constants, 8 runs (21 atoms): from 69 s (20 k-points) to 3.4 min (54 k-points) on 4 vCPUs (Intel Xeon), summing to 16 min.", "r²SCAN single point for the elastic constants, 4 runs (21 atoms, 735 k-points): 3.4 to 14 min each on 16 vCPUs, summing to 33 min.", "PBE0 single point for the elastic constants, 4 runs (21 atoms, 54 k-points): 4.5 to 6.9 min each on 16 vCPUs, summing to 24 min.", "Together these used 64 vCPU-hours."]}}